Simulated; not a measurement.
{"formula": "Ag6SeSCl2", "space_group": "P1", "property": "effective masses", "method": {"name": "r²SCAN without spin–orbit coupling or phonons, as the bare bands' conductivity masses, averaged over each edge's carriers at 300 K", "program": "The DFT code and BoltzTraP2 26.3.1", "known_error": "In our tests against HSE06 with spin–orbit coupling, r²SCAN's mean masses were 8% off for the electrons of 12 semiconductors and 13% off for the holes of nine, which were mostly too light."}, "notes": ["A carrier's mass is the harmonic mean over directions.", "The distance to the next band is the least at one k-point, among the states within 0.1 eV of the edge.", "Coordinates of k are in the reciprocal axes of the conventional cell.", "The remaining notes are on the crystal's structure and ground state.", "r²SCAN puts Cu's and Ag's filled d levels too high, so such a compound's gap is typically 0.6 to 1.1 eV too narrow, and can close."], "structure": {"cell": {"a": 6.557, "b": 6.599, "c": 6.759, "alpha": 64.02, "beta": 60.9, "gamma": 60.89}, "sites": [["Ag", "1a", 0, 0, 0], ["Ag", "1a", -0.0041, 0.4703, 0.5655], ["Ag", "1a", 0.4055, 0.491, 0.0571], ["Ag", "1a", 0.5067, 0.6518, 0.5482], ["Ag", "1a", 0.5366, 0.9057, 0.876], ["Ag", "1a", 0.8885, 0.2427, 0.3445], ["Se", "1a", 0.212, 0.7883, 0.3096], ["S", "1a", 0.7095, 0.2337, 0.7813], ["Cl", "1a", 0.4797, 0.0869, 0.4593], ["Cl", "1a", 0.975, 0.5627, 0.9581]], "relaxed_in": "r²SCAN", "starting_structure": "a calculated one from the Alexandria database"}, "values": {"electron_mass_mₑ": 0.26, "electron_masses_by_direction_mₑ": {"at 15° from c": 0.23, "at 14° from the normal to the ac plane": 0.26, "at 15° from the normal to the bc plane": 0.31}, "electron_density_of_states_mass_mₑ": 0.26, "effective_density_of_conduction_states_at_300_K_per_cm3": 3.3e+18, "conduction_bottom_at": "Γ", "distance_to_the_next_conduction_band_eV": 2.01, "hole_mass_mₑ": 1.6, "hole_masses_by_direction_mₑ": {"at 24° from the normal to the ac plane": 1.0, "at 11° from [101]": 2.0, "at 20° from [11−1]": 2.7}, "hole_density_of_states_mass_mₑ": 3.4, "effective_density_of_valence_states_at_300_K_per_cm3": 1.5e+20, "valence_top_at": "near k = (0.3, 0.64, 0.54)", "distance_to_the_next_valence_band_eV": 0.29}, "ground_state": {"method": "r²SCAN", "program": "dft", "energy_above_hull_meV_per_atom": 20, "magnetic_order": "none"}, "run_times": {"this_property": ["r²SCAN single point with band energies, 5 runs (10 atoms, 120 k-points): from 22 s (bands at 148 k-points) to 63 s (bands at 320 k-points) on 16 vCPUs (Intel Xeon), summing to 3.9 min.", "r²SCAN single point with band energies (10 atoms, 120 k-points, bands at 1 k-point): 53 s on 4 vCPUs (Intel Xeon).", "BoltzTraP2, band interpolation and Boltzmann transport (10 atoms, 3 bands, 675 irreducible k-points): 13 s on 4 vCPUs (AMD EPYC).", "Together these used 66 vCPU-minutes."]}}